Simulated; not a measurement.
{"formula": "MgSO4", "space_group": "Cmcm", "property": "relaxed structure and formation energy", "method": {"name": "r²SCAN", "program": "dft", "known_error": "On oxides and halides in our tests, it missed measured formation enthalpies by 0.07 eV per atom and volumes by 1% on average. Its competing phases and elements may have used any of our builds. Put on one zero, their energies agreed within 0.13 meV per atom in nine of ten, but about one magnetic run in fifty ended in another state."}, "notes": ["A learned potential took the relaxation's first steps, and DFT finished it. No distortion of lower symmetry was looked for, except any that an order of spins or orbitals brings, so the crystal may be unstable against one.", "The hull is built from a list of measured and predicted phases of these elements, in the same method. Most of those were relaxed by a learned potential and then loosely by DFT, which in a few left the potential's cell as it was.", "A label such as O1 counts that element's sites, in the structure's order.", "The formation energy is relative to hcp Mg, orthorhombic S₈ and O₂ molecules.", "The gap in r²SCAN is typically 20 to 30% too narrow, by our tests."], "structure": {"cell": {"a": 5.184, "b": 7.899, "c": 6.464}, "sites": [["Mg", "4a", 0, 0, 0], ["S", "4c", 0, 0.351, 0.25], ["O", "8f", 0, 0.2493, 0.0621], ["O", "8g", 0.2346, 0.4622, 0.25]], "relaxed_in": "r²SCAN", "before_relaxation": {"source": "a measured one from the Crystallography Open Database", "space_group": "Cmcm", "cell": {"a": 5.175, "b": 7.876, "c": 6.495}, "sites": [["Mg", "4a", 0, 0, 0], ["S", "4c", 0, 0.3508, 0.25], ["O", "8f", 0, 0.2494, 0.0636], ["O", "8g", 0.2332, 0.4618, 0.25]]}}, "values": {"formation_energy_eV_per_atom": -2.123, "energy_above_hull_meV_per_atom": 0, "cohesive_energy_eV_per_atom": 4.79, "band_gap_eV": 6.59, "gap_is_direct": false, "least_direct_gap_eV": 6.67, "density_g_per_cm3": 3.02, "volume_Å3_per_atom": 11.03, "magnetic_order": "none", "dimensions_of_bonding": 3, "is_polar": false, "nearest_neighbours_Å": {"S–O": 1.46, "Mg–O": 2.01}, "neighbours": {"Mg": "6 O (2 at 2.01 and 4 at 2.14 Å) [MgO₆ octahedron, angles 80 to 100°]", "S": "4 O (2 at 1.46 and 2 at 1.50 Å)", "O1": "1 S at 1.46 Å and 1 Mg at 2.01 Å", "O2": "1 S at 1.50 Å and 2 Mg at 2.14 Å"}, "shortest_distances_of_other_pairs_Å": {"Mg–Mg": 3.23}, "lowest_mixture_of_other_formulas": [{"formula": "Mg3O(SO4)2", "space_group": "P2_1/m", "share_of_atoms": 0.583, "formation_energy_eV_per_atom": -2.224, "structure_is_by_analogy": true}, {"formula": "MgS2O7", "space_group": "P-1", "share_of_atoms": 0.417, "formation_energy_eV_per_atom": -1.793, "structure_is_from": "the Materials Project"}], "energy_above_that_mixture_meV_per_atom": -79}, "measured": ["Measured at 300 K: a = 5.175 Å, b = 7.876 Å and c = 6.495 Å (Fortes et al., Journal of Applied Crystallography, 2007; COD 2300128). The relaxed volume is the same. In the measured cell, the relaxed fractional coordinates put every atom within 0.01 Å of its measured place.", "The measured enthalpy of formation is −2.226 eV per atom, at 298 K, by acid solution calorimetry, taken here to be of the form with space group Cmcm (Ko, Bureau of Mines Report of Investigations 8409, 1979).", "The measured linear thermal expansion is 12.5 × 10⁻⁶/K, at 300 K, by neutron diffraction, on a powder (Fortes et al., Journal of Applied Crystallography, 2007).", "The measured quadrupole coupling of its S atoms is 2.14 MHz, for ³³S, by solid-state NMR (quoted by Gerothanassis and Kridvin, Molecules, 2024).", "The measured isotropic chemical shift of its S atoms is 313.1 ppm, relative to liquid CS₂, by solid-state NMR (quoted by Gerothanassis and Kridvin, Molecules, 2024).", "The measured asymmetry of the field gradient of its S atoms is 0.91, by solid-state NMR (quoted by Gerothanassis and Kridvin, Molecules, 2024).", "A measured enthalpy of formation is usually for about 298 K, and from the elements in their standard states. It includes zero-point motion and the heat that the compound and its elements take up from 0 K, which a calculated formation energy leaves out.", "Measured on MgSO4 (phase not stated): cohesive energy 2708.1 kJ/mol, or 4.6779 eV per atom (298.15 K, atomisation enthalpy at 298 K).", "Measured on MgSO4 (phase not stated): cohesive energy 2708.1 kJ/mol, or 4.6779 eV per atom (enthalpy of atomisation at 298 K).", "Measured on MgSO4 (phase not stated): cohesive energy 2708.1 kJ/mol, or 4.6779 eV per atom (298 K).", "Measured: density 2.96 g/cm³ (orthorhombic).", "Measured: formation enthalpy -1284.9 kJ/mol (298 K).", "Measured: volume 10.96 Å³/atom (4 K, diffraction).", "Measured: volume 11.03 Å³/atom (300 K, diffraction)."], "notes_on_the_results": {"notes": ["Through its 6 O, Mg shares edges with 2 Mg, and corners with 6 S. Through its 4 O, S shares corners with 6 Mg.", "Another structure of this formula, a measured one (COD 2214531) in space group Pnma, lies 5 meV per atom above the crystal, which counts as a tie, and its volume is about 3% larger.", "The relaxed crystal is itself among the listed phases, one from the Materials Project, and the Materials Project or the COD lists a sample in its space group.", "No moments survive from a start with parallel spins.", "The band gap is indirect, from the zone-boundary point k = (0, 1, 0) to Γ. The least direct gap lies at Γ. Here k is in the reciprocal axes of the conventional cell."]}, "run_times": {"relaxation_and_ground_state": ["r²SCAN single point, 2 runs (12 atoms): 8 s (72 k-points, spin-polarised) and 10 s (320 k-points) on 4 vCPUs (AMD EPYC).", "r²SCAN relaxation (12 atoms, 72 k-points, 5 steps): 9 s on 4 vCPUs (AMD EPYC).", "r²SCAN single point with band energies, 2 runs (12 atoms, 72 k-points): 6 s (bands at 8 k-points) and 10 s (bands at 78 k-points) on 4 vCPUs (AMD EPYC).", "Together these used 2.9 vCPU-minutes."]}}